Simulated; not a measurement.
{"formula": "CaPdP", "space_group": "Pmc2_1", "property": "orbital make-up of the electronic states", "method": {"name": "r²SCAN, with Löwdin's projections of the states", "program": "our DFT code", "known_error": "In our tests on 61 crystals, our DFT code and VASP agreed within 0.05 eV on a centre and 1 point on a share nine times in ten, but another choice of orbitals often changes a share by 10 to 60% of itself, and typically moves a centre by 0.1 eV, or by 0.3 for an early metal's d and 0.7 for a metal's p."}, "notes": ["Our DFT code projects the states on free atoms' orbitals, made orthogonal by Löwdin's method, and our own script averages over energy, so counts and shares are approximate.", "A shell's centre is the mean energy of the middle 80% of its filled states, over all its element's atoms, and its marks are the means around their 10% and 90% points. Its count includes its share of the bonds, so a formally empty shell has one too.", "Energies are from the Fermi level, and states are counted down to −12 eV, or −17 for P 3p. A shell may have gaps between its marks, so its centre is a mean and needn't be a level. Weight in a distant band can pull a mark far out, and the centre too.", "Densities of states are of both spins, and are converged to about 5%, except beside narrow peaks and in dips. Those at the Fermi level are averaged over about 0.1 eV, so beside a steep edge they take in its tail.", "The rest of the states lies in shells that aren't named, such as most elements' outer s, or in no orbital, as between the atoms. Most metals' empty p shells aren't projected on, so their neighbours' counts and shares take in part of that weight.", "The empty d shell of Ca is projected on for the shares, and not for the counts.", "The d shell of Ca is wide enough to take in part of the neighbours' states, so its weight at the Fermi level can be too high."], "caution": "The crystal's structure or ground state is in some doubt; see the notes after the results.", "structure": {"cell": {"a": 4.286, "b": 8.37, "c": 6.625}, "sites": [["Ca", "2a", 0, 0.0851, 0], ["Ca", "2a", 0, 0.3749, 0.4336], ["Pd", "2b", 0.5, 0.1571, 0.6834], ["Pd", "2b", 0.5, 0.3357, 0.0637], ["P", "2b", 0.5, 0.1198, 0.3148], ["P", "2b", 0.5, 0.4259, 0.7386]], "relaxed_in": "r²SCAN", "starting_structure": "a calculated one from the Open Quantum Materials Database"}, "values": {"filled_shells": {"Pd 4d": {"electrons_per_atom": 9.3, "centre_eV": -3.77, "lower_mark_eV": -5.5, "upper_mark_eV": -2.1}, "P 3p": {"electrons_per_atom": 4.3, "centre_eV": -3.26, "lower_mark_eV": -5.7, "upper_mark_eV": -0.9}}, "states_at_the_fermi_level_per_eV_per_atom": 0.036, "mean_states_per_eV_per_atom_in_ranges_from_the_fermi_level": {"−1.5 to 0 eV": 0.43, "−0.3 to 0 eV": 0.065, "0 to 0.3 eV": 0.086, "0 to 1.5 eV": 0.34}, "shares_at_the_fermi_level_percent": {"P 3p": 43, "Pd 4d": 30, "Ca 3d": 18, "the rest": 9}, "states_at_the_fermi_level_per_eV_per_atom_of_its_element": {"Ca 3d": 0.019, "Pd 4d": 0.032, "P 3p": 0.045}}, "ground_state": {"method": "r²SCAN", "program": "our DFT code", "energy_above_hull_meV_per_atom": 0, "magnetic_order": "none"}, "notes_on_the_results": {"notes": ["Within 1.5 eV of the Fermi level the density of states, per eV and atom and averaged over about 0.1 eV, is highest (0.78) at −1.10 eV. Within 1.5 eV of the Fermi level it is lowest (0.028) at +0.05 eV.", "The remaining notes are on the crystal's structure and ground state.", "The ground state's bands, in r²SCAN, touch or overlap only slightly, and that functional can close a real gap."]}, "run_times": {"this_property": ["Our DFT code, r²SCAN single point with density of states, 2 runs (12 atoms, 240 k-points, 1,200-point k-mesh for the density of states): 58 to 61 s each on 16 vCPUs (AMD EPYC).", "Of these, the runs added for the analysis of the shells (methods run: r²SCAN) used 15 vCPU-minutes.", "Of these, the runs added for the analysis of the Fermi level (methods run: r²SCAN) used 16 vCPU-minutes.", "A calculation may also rest on runs that weren't added for it."]}}